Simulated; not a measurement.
{"formula": "YMnTeO6", "space_group": "C2/c", "property": "Bader charges", "method": {"name": "r²SCAN+U (U = 1.7 eV on Mn), with Bader's analysis of the density", "program": "our DFT code", "known_error": "In our tests on over 100 crystals, our DFT code's and VASP's mean charges of an element differed by 0.01 e in the median, and by about 0.3 e at most, in perchlorates, where our DFT code's match a calculation with all the electrons."}, "notes": ["Sites are numbered by element in the order of the structure's list, and are given only where an element's atoms differ by 0.05 e or more.", "A Bader charge is not an oxidation state: in a salt it's usually smaller, and in an alloy it also counts how the atoms share the space.", "Our own script averages the atoms' charges, and gives any maximum of the density on a bond between two like atoms of a non-metal or metalloid to those atoms.", "The values leave out spin–orbit coupling.", "The remaining notes are on the crystal's structure and ground state.", "In our tests on oxides, the gap in r²SCAN with a U missed measured ones by 0.5 eV on average, and was about as often too wide as too narrow.", "r²SCAN+U can choose the wrong magnetic order, or give one to a crystal that really has none.", "With a U, an order of the d orbitals can distort a crystal far more than it really does."], "structure": {"cell": {"a": 5.283, "b": 8.736, "c": 9.715, "beta": 91.46}, "sites": [["Y", "4a", 0, 0, 0], ["Mn", "4e", 0, 0.3294, 0.25], ["Te", "4e", 0, 0.6665, 0.25], ["O", "8f", 0.1361, 0.4978, 0.3592], ["O", "8f", 0.1565, 0.1881, 0.8679], ["O", "8f", 0.1889, 0.1737, 0.3541]], "relaxed_in": "r²SCAN+U (U = 1.7 eV on Mn)", "starting_structure": "a calculated one from the Open Quantum Materials Database"}, "values": {"mean_charges_e": {"Y": 2.36, "Mn": 1.86, "Te": 3.45, "O": -1.28}, "charges_of_unlike_sites_e": {"O1": -1.25, "O2": -1.31, "O3": -1.27}, "mean_basin_volumes_Å3": {"Y": 12.9, "Mn": 7.9, "Te": 8.4, "O": 13.8}}, "ground_state": {"method": "r²SCAN+U", "program": "our DFT code", "energy_above_hull_meV_per_atom": 0, "magnetic_order": "antiferromagnetic"}, "notes_on_the_results": {"notes": ["The remaining notes are on the crystal's structure and ground state.", "The crystal's relaxation began in space group P-31c with 18 atoms in the primitive cell, and didn't keep that symmetry."]}, "run_times": {"this_property": ["Our DFT code, r²SCAN+U single point with Bader charges (36 atoms, 90 k-points, spin-polarised): 53 s on 16 vCPUs (AMD EPYC)."]}}